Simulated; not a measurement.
{"formula": "AuSnTe4", "space_group": "P2/m", "property": "Mössbauer parameters", "of": {"nucleus": "197Au"}, "method": {"name": "r²SCAN+rVV10", "program": "dft", "known_error": "Those of linear gold(I) were 11 to 38% too small, and those of square-planar gold(III) up to 1.9 mm/s off, most of all where the measured one is near zero."}, "notes": ["Spin–orbit coupling is left out, which can move the gradients at and beside Au, Sn and Te. In our tests it moved some heavy elements' by next to nothing, and Bi's in Bi₂Se₃ by over half."], "structure": {"cell": {"a": 5.892, "b": 4.083, "c": 8.256, "beta": 104.88}, "sites": [["Au", "1a", 0, 0, 0], ["Sn", "1h", 0.5, 0.5, 0.5], ["Te", "2m", 0.2038, 0, 0.6285], ["Te", "2n", 0.2867, 0.5, 0.1298]], "relaxed_in": "r²SCAN+rVV10", "starting_structure": "a calculated one from the Alexandria database"}, "values": {"sites": {"Au": {"isomer_shift_mm_per_s": null, "quadrupole_splitting_mm_per_s": 2.34, "Vzz_1e21_V_per_m2": 21.2, "asymmetry": 0.49, "Vzz_axis": "at 88° to its shortest bond (to Te)"}}}, "ground_state": {"method": "r²SCAN+rVV10", "program": "dft", "energy_above_hull_meV_per_atom": 78, "magnetic_order": "none"}, "notes_on_the_results": {"notes": ["The parameters are for atoms at rest. Velocities are for the γ ray of 77.3 keV. The splitting has the sign of eQVzz, for the ground level's tabulated quadrupole moment Q of +547 mb (Stone, IAEA, INDC(NDS)-0833, 2021).", "At Au the isomer shift comes out as +1.59 mm/s.", "By Löwdin's projections in the DFT code, Au's d orbitals hold 9.60 electrons, and dxy + dx²−y² − (dxz + dyz)/2 − dz² is −0.24, with z along the axis of Vzz. These counts move charge from anions to cations, so they compare only between sites with like neighbours, and to about 0.03 electron. A positive imbalance makes Vzz more positive, but uneven p orbitals, which aren't counted, often outweigh it.", "The isomer shift is against a source in Pt, from the density at the nucleus by a straight line that is fitted to the measured shifts of 12 sites. It misses those by nearly a fifth of their range, so the shift isn't given as a value."]}, "run_times": {"this_property": ["r²SCAN+rVV10 single point with electric field gradients (6 atoms, 2,100 k-points): 42 s on 16 vCPUs (Intel Xeon).", "r²SCAN+rVV10 single point with electric field gradients on a coarser k-mesh as a check (6 atoms, 968 k-points): 2.8 min on 4 vCPUs (Intel Xeon).", "r²SCAN+rVV10 single point (6 atoms, 480 k-points): 12 s on 16 vCPUs (AMD EPYC).", "Together these used 26 vCPU-minutes."]}}